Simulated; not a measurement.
{"formula": "La3In4Si", "space_group": "I4/mcm", "property": "electric field gradients and quadrupole couplings", "method": {"name": "r²SCAN", "program": "dft", "known_error": "In our tests on 74 crystals, 83 quadrupole couplings of various elements lay typically 10% from the measured ones, and within 25% four times in five, though small ones can be far off."}, "notes": ["The gradients are for atoms at rest. Vzz is the tensor's principal value of largest size. A coupling is the size of eQVzz/h, for the isotope's tabulated quadrupole moment Q (Stone, IAEA, INDC(NDS)-0833, 2021). A site's number counts its element's sites in the structure's order.", "Spin–orbit coupling is left out, which can move the gradients at and beside In. In our tests it moved some heavy elements' by next to nothing, and Bi's in Bi₂Se₃ by over half."], "caution": "Some of these results are doubtful; see the notes after them.", "structure": {"cell": {"a": 8.668, "c": 12.142}, "sites": [["La", "4a", 0, 0, 0.25], ["La", "8h", 0.1665, 0.6665, 0], ["In", "16l", 0.1422, 0.6422, 0.3152], ["Si", "4c", 0, 0, 0]], "relaxed_in": "r²SCAN", "starting_structure": "a guess, made by putting other elements into another crystal's structure, and relaxing or resizing it with learned potentials"}, "values": {"sites": {"La1": {"Vzz_1e21_V_per_m2": -6.03, "asymmetry": 0.0, "isotope": "139La", "quadrupole_coupling_size_MHz": 30.0, "highest_NQR_line_MHz": 6.43}, "La2": {"Vzz_1e21_V_per_m2": -5.5, "asymmetry": 0.0, "isotope": "139La", "quadrupole_coupling_size_MHz": 27.4, "highest_NQR_line_MHz": 5.87}, "In": {"Vzz_1e21_V_per_m2": 6.15, "asymmetry": 0.6, "Vzz_axis": "at 60° to its shortest bond (to In)", "isotope": "115In", "quadrupole_coupling_size_MHz": 115, "highest_NQR_line_MHz": 18.6}, "Si": {"Vzz_1e21_V_per_m2": 0.29, "asymmetry": 0.0}}}, "ground_state": {"method": "r²SCAN", "program": "dft", "energy_above_hull_meV_per_atom": 40, "magnetic_order": "none"}, "notes_on_the_results": {"notes": ["By Löwdin's projections, In's p orbital along the axis of Vzz holds 0.64 electrons, and the two across it 0.75 each on average. These counts move charge from anions to cations, so they compare only between sites with like neighbours, and to about 0.03 electron. In our tests an imbalance of under 0.2 electron followed the gradient poorly.", "At La1, La2 and Si, a coarser mesh of k-points may change the gradient by up to a quarter, or by 0.04 × 10²¹ V/m² where it is small."]}, "run_times": {"this_property": ["r²SCAN single point with electric field gradients (16 atoms, 432 k-points): 17 s on 16 vCPUs (Intel Xeon).", "r²SCAN single point with electric field gradients (16 atoms, 192 k-points): 47 s on 4 vCPUs (Intel Xeon).", "r²SCAN single point (16 atoms, 192 k-points): 26 s on 4 vCPUs (AMD EPYC).", "Together these used 9.4 vCPU-minutes."]}}